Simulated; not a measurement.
{"series": "Ions by the loss of H from BHX, in the gas", "what_changes": "the ligand X", "about": "These values are gathered from the members' own records, and the series may have further members that aren't given here. A pair of members is compared in the methods that have both. The methods disagree on it if two put it in opposite orders, each by more than any stated margin, and it's otherwise too close to tell if one is within that margin. Signs are counted likewise. A percentage is null where the mean size is within the margin. Agreement between methods doesn't show that they're right.", "quantities": [{"quantity": "the threshold at 0 K of dissociative attachment, with the electron on what is lost, in eV", "methods_and_checks": ["A threshold is the least energy that an electron has to bring for the parts at rest, with no barrier or resonance calculated, and a negative one means that the step gives out energy. Single points in PySCF, in a triple-zeta basis with diffuse functions (quadruple zeta for CCSD(T)), on ωB97X-D3(BJ) structures, with a shared spin–orbit shift and, unless the value is vertical, zero-point energy. A member may never have been made. Each ion has the lowest form that any start reached. Other isomers weren't searched for, and may lie lower. Thresholds of attachment aren't checked against measurements."], "members": [{"member": "e⁻ + BH2 → BH + H⁻ (X = H)", "ωB97M-V": 2.7, "PBE0-D3(BJ)": 3.14, "r²SCAN-D4": 3.25, "B2GP-PLYP-D3(BJ)": 3.1, "CCSD(T)": 2.67}, {"member": "e⁻ + BHMe → BMe + H⁻ (X = Me)", "ωB97M-V": 2.29, "PBE0-D3(BJ)": 2.73, "r²SCAN-D4": 2.8, "B2GP-PLYP-D3(BJ)": 2.7, "CCSD(T)": 2.32}, {"member": "e⁻ + BHEt → BEt + H⁻ (X = Et)", "ωB97M-V": 2.35, "PBE0-D3(BJ)": 2.79, "r²SCAN-D4": 2.85, "B2GP-PLYP-D3(BJ)": 2.75, "CCSD(T)": 2.38}, {"member": "e⁻ + BHF → BF + H⁻ (X = F)", "ωB97M-V": 1.18, "PBE0-D3(BJ)": 1.65, "r²SCAN-D4": 1.69, "B2GP-PLYP-D3(BJ)": 1.61, "CCSD(T)": 1.23}, {"member": "e⁻ + BHCl → BCl + H⁻ (X = Cl)", "ωB97M-V": 1.84, "PBE0-D3(BJ)": 2.29, "r²SCAN-D4": 2.33, "B2GP-PLYP-D3(BJ)": 2.26, "CCSD(T)": 1.85}, {"member": "e⁻ + BHBr → BBr + H⁻ (X = Br)", "ωB97M-V": 1.92, "PBE0-D3(BJ)": 2.36, "r²SCAN-D4": 2.38, "B2GP-PLYP-D3(BJ)": 2.34, "CCSD(T)": 1.94}, {"member": "e⁻ + BHI → BI + H⁻ (X = I)", "ωB97M-V": 2.09, "PBE0-D3(BJ)": 2.48, "r²SCAN-D4": 2.5, "B2GP-PLYP-D3(BJ)": 2.47, "CCSD(T)": 2.08}, {"member": "e⁻ + BH(NH2) → B(NH2) + H⁻ (X = NH2, amido)", "ωB97M-V": 2.09, "PBE0-D3(BJ)": 2.56, "r²SCAN-D4": 2.6, "B2GP-PLYP-D3(BJ)": 2.51, "CCSD(T)": 2.16}, {"member": "e⁻ + BH(NMe2) → B(NMe2) + H⁻ (X = NMe2, dimethylamido)", "ωB97M-V": 2.1, "PBE0-D3(BJ)": 2.55, "r²SCAN-D4": 2.59, "B2GP-PLYP-D3(BJ)": 2.51, "CCSD(T)": 2.19}, {"member": "e⁻ + BH(NEtMe) → B(NEtMe) + H⁻ (X = NEtMe, ethylmethylamido)", "ωB97M-V": 2.09, "PBE0-D3(BJ)": 2.54, "r²SCAN-D4": 2.58, "B2GP-PLYP-D3(BJ)": 2.5, "CCSD(T)": 2.18}, {"member": "e⁻ + BH(NEt2) → B(NEt2) + H⁻ (X = NEt2, diethylamido)", "ωB97M-V": 2.08, "PBE0-D3(BJ)": 2.53, "r²SCAN-D4": 2.56, "B2GP-PLYP-D3(BJ)": 2.49, "CCSD(T)": 2.17}, {"member": "e⁻ + BH(OH) → B(OH) + H⁻ (X = OH, hydroxo)", "ωB97M-V": 1.46, "PBE0-D3(BJ)": 1.92, "r²SCAN-D4": 1.95, "B2GP-PLYP-D3(BJ)": 1.88, "CCSD(T)": 1.54}, {"member": "e⁻ + BH(OMe) → B(OMe) + H⁻ (X = OMe, methoxo)", "ωB97M-V": 1.47, "PBE0-D3(BJ)": 1.92, "r²SCAN-D4": 1.95, "B2GP-PLYP-D3(BJ)": 1.88, "CCSD(T)": 1.56}, {"member": "e⁻ + BH(OEt) → B(OEt) + H⁻ (X = OEt, ethoxo)", "ωB97M-V": 1.48, "PBE0-D3(BJ)": 1.93, "r²SCAN-D4": 1.95, "B2GP-PLYP-D3(BJ)": 1.89, "CCSD(T)": 1.57}, {"member": "e⁻ + BH(OiPr) → B(OiPr) + H⁻ (X = OiPr, isopropoxo)", "ωB97M-V": 1.46, "PBE0-D3(BJ)": 1.92, "r²SCAN-D4": 1.94, "B2GP-PLYP-D3(BJ)": 1.87, "CCSD(T)": 1.57}, {"member": "e⁻ + BH(OtBu) → B(OtBu) + H⁻ (X = OtBu, tert-butoxo)", "ωB97M-V": 1.42, "PBE0-D3(BJ)": 1.87, "r²SCAN-D4": 1.9, "B2GP-PLYP-D3(BJ)": 1.82, "CCSD(T)": 1.51}], "agreement": {"margin": 0.05, "all methods": {"on_each_member's_sign": {"agree": 16, "disagree": 0}, "on_each_pair's_order": {"agree": 98, "disagree": 0, "too_close_to_tell": 22}}, "PBE0-D3(BJ) against ωB97M-V": {"on_each_member's_sign": {"agree": 16, "disagree": 0}, "on_each_pair's_order": {"agree": 101, "disagree": 0, "too_close_to_tell": 19}, "mean_difference": 0.448, "mean_absolute_difference_as_percent_of_the_mean_size": 23.9, "mean_absolute_difference_in_changes_between_members_as_percent_of_their_mean_size": 3.5}, "r²SCAN-D4 against ωB97M-V": {"on_each_member's_sign": {"agree": 16, "disagree": 0}, "on_each_pair's_order": {"agree": 98, "disagree": 0, "too_close_to_tell": 22}, "mean_difference": 0.487, "mean_absolute_difference_as_percent_of_the_mean_size": 26.0, "mean_absolute_difference_in_changes_between_members_as_percent_of_their_mean_size": 6.3}, "B2GP-PLYP-D3(BJ) against ωB97M-V": {"on_each_member's_sign": {"agree": 16, "disagree": 0}, "on_each_pair's_order": {"agree": 100, "disagree": 0, "too_close_to_tell": 20}, "mean_difference": 0.41, "mean_absolute_difference_as_percent_of_the_mean_size": 21.9, "mean_absolute_difference_in_changes_between_members_as_percent_of_their_mean_size": 2.5}, "CCSD(T) against ωB97M-V": {"on_each_member's_sign": {"agree": 16, "disagree": 0}, "on_each_pair's_order": {"agree": 101, "disagree": 0, "too_close_to_tell": 19}, "mean_difference": 0.0563, "mean_absolute_difference_as_percent_of_the_mean_size": 3.3, "mean_absolute_difference_in_changes_between_members_as_percent_of_their_mean_size": 9.9}}}, {"quantity": "the threshold at 0 K of dissociative ionisation, in eV", "methods_and_checks": ["A threshold is the least energy that an electron has to bring for the parts at rest, with no barrier or resonance calculated, and a negative one means that the step gives out energy. Single points in PySCF, in a triple-zeta basis with diffuse functions (quadruple zeta for CCSD(T)), on ωB97X-D3(BJ) structures, with a shared spin–orbit shift and, unless the value is vertical, zero-point energy. A member may never have been made. Each ion has the lowest form that any start reached. Other isomers weren't searched for, and may lie lower. The check that follows covers only the members that are marked as within it. On 16 measured thresholds of dissociative ionisation (of halomethanes, three hydrides and three carbonyls), ωB97M-V is off by a mean of 0.25 eV (2.1%), which passes the limit of 3% that was set beforehand, as do its trends."], "members": [{"member": "e⁻ + BH2 → BH⁺ + H + 2 e⁻ (X = H)", "ωB97M-V": 13.2, "PBE0-D3(BJ)": 13.25, "r²SCAN-D4": 13.28, "B2GP-PLYP-D3(BJ)": 13.12, "CCSD(T)": 13.18}, {"member": "e⁻ + BHMe → BMe⁺ + H + 2 e⁻ (X = Me)", "ωB97M-V": 11.84, "PBE0-D3(BJ)": 11.85, "r²SCAN-D4": 11.83, "B2GP-PLYP-D3(BJ)": 11.81, "CCSD(T)": 11.9}, {"member": "e⁻ + BHEt → BEt⁺ (rearranged) + H + 2 e⁻ (X = Et)", "note": "BEt⁺ has 1 new B–C contact at a bonding distance (1.81 Å). So this value isn't comparable with an intact ion's."}, {"member": "e⁻ + BHF → BF⁺ + H + 2 e⁻ (X = F)", "ωB97M-V": 13.03, "PBE0-D3(BJ)": 13.08, "r²SCAN-D4": 13.06, "B2GP-PLYP-D3(BJ)": 13.0, "CCSD(T)": 13.06}, {"member": "e⁻ + BHCl → BCl⁺ + H + 2 e⁻ (X = Cl)", "ωB97M-V": 12.53, "PBE0-D3(BJ)": 12.58, "r²SCAN-D4": 12.56, "B2GP-PLYP-D3(BJ)": 12.5, "CCSD(T)": 12.57}, {"member": "e⁻ + BHBr → BBr⁺ + H + 2 e⁻ (X = Br)", "ωB97M-V": 12.38, "PBE0-D3(BJ)": 12.4, "r²SCAN-D4": 12.37, "B2GP-PLYP-D3(BJ)": 12.32, "CCSD(T)": 12.38}, {"member": "e⁻ + BHI → BI⁺ + H + 2 e⁻ (X = I)", "ωB97M-V": 12.13, "PBE0-D3(BJ)": 12.12, "r²SCAN-D4": 12.09, "B2GP-PLYP-D3(BJ)": 12.02, "CCSD(T)": 12.06}, {"member": "e⁻ + BH(NH2) → B(NH2)⁺ + H + 2 e⁻ (X = NH2, amido)", "ωB97M-V": 11.89, "PBE0-D3(BJ)": 11.92, "r²SCAN-D4": 11.91, "B2GP-PLYP-D3(BJ)": 11.85, "CCSD(T)": 11.96}, {"member": "e⁻ + BH(NMe2) → B(NMe2)⁺ + H + 2 e⁻ (X = NMe2, dimethylamido)", "ωB97M-V": 11.29, "PBE0-D3(BJ)": 11.3, "r²SCAN-D4": 11.29, "B2GP-PLYP-D3(BJ)": 11.22, "CCSD(T)": 11.33}, {"member": "e⁻ + BH(NEtMe) → B(NEtMe)⁺ + H + 2 e⁻ (X = NEtMe, ethylmethylamido)", "ωB97M-V": 10.96, "PBE0-D3(BJ)": 10.85, "r²SCAN-D4": 10.88, "B2GP-PLYP-D3(BJ)": 10.97, "CCSD(T)": 11.05}, {"member": "e⁻ + BH(NEt2) → B(NEt2)⁺ + H + 2 e⁻ (X = NEt2, diethylamido)", "ωB97M-V": 10.87, "PBE0-D3(BJ)": 10.75, "r²SCAN-D4": 10.78, "B2GP-PLYP-D3(BJ)": 10.87, "CCSD(T)": 10.95}, {"member": "e⁻ + BH(OH) → B(OH)⁺ + H + 2 e⁻ (X = OH, hydroxo)", "ωB97M-V": 11.95, "PBE0-D3(BJ)": 11.99, "r²SCAN-D4": 11.98, "B2GP-PLYP-D3(BJ)": 11.92, "CCSD(T)": 12.02}, {"member": "e⁻ + BH(OMe) → B(OMe)⁺ + H + 2 e⁻ (X = OMe, methoxo)", "ωB97M-V": 11.28, "PBE0-D3(BJ)": 11.32, "r²SCAN-D4": 11.31, "B2GP-PLYP-D3(BJ)": 11.21, "CCSD(T)": 11.32}, {"member": "e⁻ + BH(OEt) → B(OEt)⁺ + H + 2 e⁻ (X = OEt, ethoxo)", "ωB97M-V": 11.07, "PBE0-D3(BJ)": 11.1, "r²SCAN-D4": 11.08, "B2GP-PLYP-D3(BJ)": 11.0, "CCSD(T)": 11.12}, {"member": "e⁻ + BH(OiPr) → B(OiPr)⁺ + H + 2 e⁻ (X = OiPr, isopropoxo)", "ωB97M-V": 10.87, "PBE0-D3(BJ)": 10.9, "r²SCAN-D4": 10.86, "B2GP-PLYP-D3(BJ)": 10.79, "CCSD(T)": 10.93}, {"member": "e⁻ + BH(OtBu) → B(OtBu)⁺ (as loosely held pieces) + H + 2 e⁻ (X = OtBu, tert-butoxo)", "note": "B(OtBu)⁺ has 1 stretched or broken C–O bond (2.33 Å). Without the long bond, its pieces are BO (Hirshfeld charge +0.15) and C4H9 (Hirshfeld charge +0.85). So this value isn't comparable with an intact ion's.", "ωB97M-V": 10.43, "PBE0-D3(BJ)": 10.49, "r²SCAN-D4": 10.37, "B2GP-PLYP-D3(BJ)": 10.35, "CCSD(T)": 10.54}]}, {"quantity": "the threshold at 0 K of dissociative attachment, with the electron on what remains, in eV", "methods_and_checks": ["A threshold is the least energy that an electron has to bring for the parts at rest, with no barrier or resonance calculated, and a negative one means that the step gives out energy. Single points in PySCF, in a triple-zeta basis with diffuse functions (quadruple zeta for CCSD(T)), on ωB97X-D3(BJ) structures, with a shared spin–orbit shift and, unless the value is vertical, zero-point energy. A member may never have been made. Each ion has the lowest form that any start reached. Other isomers weren't searched for, and may lie lower. Thresholds of attachment aren't checked against measurements."], "members": [{"member": "e⁻ + BH2 → BH⁻ + H (X = H)", "ωB97M-V": 3.32, "PBE0-D3(BJ)": 3.34, "r²SCAN-D4": 3.4, "B2GP-PLYP-D3(BJ)": 3.46, "CCSD(T)": 3.29}, {"member": "e⁻ + BHCl → BCl⁻ + H (X = Cl)", "ωB97M-V": 2.73, "PBE0-D3(BJ)": 2.76, "r²SCAN-D4": 2.81, "B2GP-PLYP-D3(BJ)": 2.83, "CCSD(T)": 2.7}, {"member": "e⁻ + BHBr → BBr⁻ + H (X = Br)", "ωB97M-V": 2.55, "PBE0-D3(BJ)": 2.57, "r²SCAN-D4": 2.63, "B2GP-PLYP-D3(BJ)": 2.64, "CCSD(T)": 2.5}, {"member": "e⁻ + BHI → BI⁻ + H (X = I)", "ωB97M-V": 2.3, "PBE0-D3(BJ)": 2.33, "r²SCAN-D4": 2.38, "B2GP-PLYP-D3(BJ)": 2.39, "CCSD(T)": 2.25}, {"member": "e⁻ + BH(OEt) → B(OEt)⁻ (as loosely held pieces) + H (X = OEt, ethoxo)", "note": "B(OEt)⁻ has 1 stretched or broken C–O bond (3.29 Å). Without the long bond, its pieces are BO (Hirshfeld charge -0.92) and C2H5 (Hirshfeld charge -0.08). So this value isn't comparable with an intact ion's.", "ωB97M-V": 1.45, "PBE0-D3(BJ)": 1.67, "r²SCAN-D4": 1.58, "B2GP-PLYP-D3(BJ)": 1.51, "CCSD(T)": 1.46}], "agreement": {"margin": 0.05, "all methods": {"on_each_member's_sign": {"agree": 5, "disagree": 0}, "on_each_pair's_order": {"agree": 10, "disagree": 0}}, "PBE0-D3(BJ) against ωB97M-V": {"on_each_member's_sign": {"agree": 5, "disagree": 0}, "on_each_pair's_order": {"agree": 10, "disagree": 0}, "mean_difference": 0.064, "mean_absolute_difference_as_percent_of_the_mean_size": 2.6, "mean_absolute_difference_in_changes_between_members_as_percent_of_their_mean_size": 9.8}, "r²SCAN-D4 against ωB97M-V": {"on_each_member's_sign": {"agree": 5, "disagree": 0}, "on_each_pair's_order": {"agree": 10, "disagree": 0}, "mean_difference": 0.09, "mean_absolute_difference_as_percent_of_the_mean_size": 3.6, "mean_absolute_difference_in_changes_between_members_as_percent_of_their_mean_size": 2.4}, "B2GP-PLYP-D3(BJ) against ωB97M-V": {"on_each_member's_sign": {"agree": 5, "disagree": 0}, "on_each_pair's_order": {"agree": 10, "disagree": 0}, "mean_difference": 0.096, "mean_absolute_difference_as_percent_of_the_mean_size": 3.9, "mean_absolute_difference_in_changes_between_members_as_percent_of_their_mean_size": 4.1}, "CCSD(T) against ωB97M-V": {"on_each_member's_sign": {"agree": 5, "disagree": 0}, "on_each_pair's_order": {"agree": 10, "disagree": 0}, "mean_difference": -0.03, "mean_absolute_difference_as_percent_of_the_mean_size": 1.4, "mean_absolute_difference_in_changes_between_members_as_percent_of_their_mean_size": 3.4}}}]}